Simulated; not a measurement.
{"formula": "RbZn(HSeO3)2Br", "space_group": "P2/c", "property": "spin–orbit splittings at the band edges", "method": {"name": "r²SCAN with spin–orbit coupling", "program": "dft", "known_error": "In our tests on 11 semiconductors with no atom heavier than tellurium, r²SCAN's split-off energies were typically 5% under the measured ones (in Carrier and Wei, arXiv:cond-mat/0403409), while its gaps are usually too narrow, and its spin splittings have had only one test against measurement (Sakano et al., arXiv:1205.3005)."}, "notes": ["The bands, and so the gap, were made self-consistent with spin–orbit coupling, with no atom moved.", "The crystal has an inversion, which with time reversal keeps every level twofold, so no band's spins are split.", "Coordinates of k are in the reciprocal axes of the conventional cell.", "The remaining notes are on the crystal's structure and ground state.", "The gap in r²SCAN is typically 20 to 30% too narrow, by our tests."], "structure": {"cell": {"a": 6.489, "b": 6.264, "c": 10.732, "beta": 103.35}, "sites": [["Rb", "2e", 0, 0.167, 0.25], ["Zn", "2f", 0.5, 0.5521, 0.25], ["H", "4g", 0.0667, 0.3421, 0.59], ["Se", "4g", 0.295, 0.3157, 0.9869], ["Br", "2f", 0.5, 0.9436, 0.25], ["O", "4g", 0.035, 0.2203, 0.9239], ["O", "4g", 0.2464, 0.4534, 0.1145], ["O", "4g", 0.3133, 0.4879, 0.3827]], "relaxed_in": "r²SCAN", "starting_structure": "a calculated one from the Materials Project"}, "values": {"r²SCAN_gap_without_the_coupling_eV": 4.69, "r²SCAN_gap_with_the_coupling_eV": 4.66, "valence_top_at": "zone-boundary point k = (0, 0.5, 0)", "conduction_bottom_at": "Γ", "valence_spin_splitting_meV": 0, "valence_spin_splitting_coefficient_α_eV_Å": 0, "conduction_spin_splitting_meV": 0, "conduction_spin_splitting_coefficient_α_eV_Å": 0}, "ground_state": {"method": "r²SCAN", "program": "dft", "energy_above_hull_meV_per_atom": 0, "magnetic_order": "none"}, "notes_on_the_results": {"notes": ["Without the coupling, neither edge is a threefold level that lies clear of the other bands, so no split-off energy is given."]}, "run_times": {"this_property": ["r²SCAN+SOC single point with band energies (26 atoms, 24 k-points, with a search for the band edges over many further k-points): 28 s on 16 vCPUs (AMD EPYC)."]}}